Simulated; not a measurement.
{"material": "perovskite CaTiO₃, as a (001) film at 0% biaxial strain", "wanted": "its permittivity, soft modes and gap, as a capacitor's dielectric", "series": ["perovskite ATiO₃, as a (001) film at 0% biaxial strain: A changes", "perovskite CaTiO₃, as a (001) film under biaxial strain: the strain changes", "perovskite CaTiO₃, as a (hkl) film at 0% biaxial strain: the film's plane changes", "perovskite CaMO₃, as a (001) film at 0% biaxial strain: M changes"], "method": "Plane-wave PAW DFT in VASP 6.6.1 (a patched build, r10), at 0 K and without spin, in a neutral periodic cell, Ca₄Ti₄O₁₂. It has a cutoff of 600 eV, mostly the GW potentials, a correction for Pulay stress, and 16 k-points, moved a quarter of a step off Γ. The learned potential PET-MAD searched for distortions from 34 shaken starts, in 2 orientations, and PBEsol relaxed its lowest 2 minima and went on from the lowest. Each functional relaxed the atoms and the lattice itself, and went on downhill wherever a vibration at Γ was unstable, alone or with a strain, whose stiffness was taken from the learned potential. So only distortions with this cell's period were tried. The film is a bulk cell with no surfaces, which can stretch and shear out of its plane. Its strain is counted from the stress-free cell's lattice in the same functional, made cubic at its own volume, and is positive in tension. Force constants are by central differences: along all 57 directions in PBEsol, and along the soft and polar ones (10 in r²SCAN+rVV10 and 11 in the LDA) in the others, with PBEsol's between the rest. Optical permittivities and Born charges are by perturbation theory, which VASP doesn't have for meta-GGAs. So each permittivity that is labelled r²SCAN+rVV10 has that functional's structure and forces, but PBEsol's optical part and Born charges on that structure. For fields of 1 MV/cm, the atoms are relaxed at fixed strain under the field's forces on their zero-field Born charges, with the symmetry that the field leaves. Gaps are on a finer mesh through Γ. A hybrid's is for the r²SCAN+rVV10 structure, as PBEsol's gap there plus the hybrid's change from it on a coarse mesh. The dielectric-dependent hybrid is PBE0 with its share of exact exchange set to 1 over PBEsol's mean optical permittivity there.", "definitions": "Permittivities are relative and at fixed strain, for one domain with classical ions at 0 K, and have no part from moving walls, hopping defects or carriers. a, b and c are the conventional axes of the ideal perovskite structure, as this cell deforms them. Where it shears them, values along a, b and c are along the three perpendicular directions that lie nearest to them. A mean is a third of the trace. A numerical range is for every force constant being 0.1 eV/Å² stiffer or softer, and a permittivity is given as over a value where a direction that carries a dipole is too flat to resolve. The permittivity between two fields is the change in electric displacement over the change in field, each applied to the relaxed cell. An axis's soft mode is the lowest transverse vibration that gives at least a tenth of the ions' permittivity along it, or else the one that gives most. Where several give about a tenth, a slight change in the forces can change which that is. Even with no strain, a film's plane can split equal vibrations, and so their share. Vibrations within 5 per cm of each other count as one. A negative frequency is an imaginary one. A polar distortion is one that allows a polarisation which the ions on their ideal sites wouldn't, and may be only a dopant's off-centring. Shifts are from the nearest ideal sites, less the anions' mean shift. Their polarisation has no part from the electrons, and includes that of the atoms that move around a dopant or vacancy, which isn't ferroelectricity. Space groups hold within 0.012 Å, and coordinations are Hoppe's effective ones. A cell's framework is the bonds of the cations on Ti's sites, up to 1.3 times each one's mean length. The cell counts as its phase while it keeps most of the ideal framework's bonds, gains few others, and keeps roughly its shape, so it may be tilted, distorted, or rebuilt around a dopant.", "known_errors": ["Against measurements, where the first method is judged by marks that were set beforehand. In these checks alone, a cell with any polar distortion counts as having a 1/ε of 0, since none of the measured crystals is ferroelectric.", "1/ε of titanates and KTaO₃ at room temperature, in r²SCAN+rVV10, PBEsol and the LDA: 5 values are off by a mean 46%, 61% and 32%, or with signs −43%, −61% and −12% (mark 20%). That misses. Scored again afterwards, with each polar cell's own permittivity: 5 values are off by a mean 36%, 42% and 32%, or with signs −33%, −41% and −12%.", "1/ε of rutile, titanates and BaZrO₃ under 50 K, in r²SCAN+rVV10, PBEsol and the LDA: 6 values are off by a mean 32%, 49% and 31%, or with signs −27%, −49% and −2.7% (mark 20%). That misses.", "1/ε between undoped oxides or their axes, in r²SCAN+rVV10, PBEsol and the LDA: 20 changes are off by 23%, 24% and 26% of their mean size (mark 50%); the sign is right in 20, 20 and 20 of 20 (mark 80%). That passes. Scored again afterwards, with each polar cell's own permittivity: 20 changes are off by 24%, 26% and 26% of their mean size; the sign is right in 20, 19 and 20 of 20.", "Whether a crystal, alloy or strained film is ferroelectric when cold, in r²SCAN+rVV10, PBEsol and the LDA: it's right in 17, 15 and 17 of 19 (mark 80%). That passes.", "Anatase's soft mode under strain, with no measurement on strained rutile, in r²SCAN+rVV10, PBEsol and the LDA: 3 changes are off by 113%, 121% and 62% of their mean size (mark 50%); the sign is right in 3, 3 and 3 of 3 (mark 100%). That misses.", "SrTiO₃'s permittivity between ±1 MV/cm at room temperature, from a fit that is probably extrapolated, and which of two directions in rutile a field lowers more, in r²SCAN+rVV10, PBEsol and the LDA: 1 value is off by 39%, 54% and 17%, or with signs 39%, 54% and 17% (mark 30%); the sign is right in 1, 1 and 1 of 1 (mark 100%). That misses.", "Undoped oxides' soft modes at room temperature, in r²SCAN+rVV10, PBEsol and the LDA: 11 values are off by a mean 17%, 27% and 15%, or with signs −14%, −27% and −9% (mark 15%). That misses.", "Lattice constants from rutile to RuO₂, IrO₂ and SnO₂, in r²SCAN+rVV10, PBEsol and the LDA: 6 changes are off by 10%, 17% and 16% of their mean size (mark 20%); the sign is right in 6, 6 and 6 of 6 (mark 100%). That passes.", "Undoped oxides' lattice constants at room temperature, in r²SCAN+rVV10, PBEsol and the LDA: 12 values are off by a mean 0.2%, 0.3% and 1.2%, or with signs −0.2%, −0.3% and −1.2% (mark 0.5%). That passes.", "Undoped oxides' optical permittivity, which for the first method is PBEsol's on its structure, in r²SCAN+rVV10, PBEsol and the LDA: 7 values are off by a mean 15%, 16% and 15%, or with signs 15%, 16% and 15% (mark 10%). That misses.", "Undoped oxides' gaps, mostly optical ones, in HSE06, the dielectric-dependent hybrid, r²SCAN+rVV10, PBEsol and the LDA: 18 values are off by a mean 8%, 6%, 29%, 42% and 40%, or with signs −2.6%, 3.0%, −29%, −42% and −40% (mark 10%); 11 changes are off by 38%, 20%, 38%, 48% and 43% of their mean size (mark 50%); the sign is right in 10, 11, 10, 9 and 10 of 11 (mark 80%). That passes.", "Undoped CaTiO₃'s permittivity in r²SCAN+rVV10 is about 290 to 590 along its axes, against a measured 170 at room temperature (quoted by Železný and others).", "A ferroelectric cell's permittivity is that of one frozen domain. So a dopant or strain that makes it more polar can lower it here, and yet raise it at room temperature, by bringing the Curie point nearer. No such permittivity has a check against measurements.", "A finer k-mesh moved a soft mode's force constant by up to 0.1 eV/Å² in rutile, anatase and SrTiO₃, which is about 3% of a permittivity of 100, and 30% of one of 1,000. Equivalent axes can differ by as much. Four cases were repeated whole on finer meshes, which moved their gaps by under 1%.", "In the first 63 repeats in Quantum ESPRESSO, with other potentials, PBEsol's 1/ε differed by a median 3%. Soft crystals differed more: KTaO₃'s permittivity was about 330 here and 2,500 there, and BaO's 109 and 75.", "The learned potential slightly favours polar forms. Of the first 135 cells that were searched again from another seed, two ended lower, by 1 and 4 meV per formula unit. "], "doubts": ["Some of these results are doubtful; see the notes after them."], "static_permittivity_normal_to_the_film": {"r²SCAN+rVV10": 510, "PBEsol": 1360, "LDA": 199}, "static_permittivity_along_a_b_c": {"r²SCAN+rVV10": [431, 382, 510], "PBEsol": [890, 1060, 1350], "LDA": [181, 194, 199]}, "mean_static_permittivity": {"r²SCAN+rVV10": 441, "PBEsol": 1100, "LDA": 191}, "principal_static_permittivities": {"r²SCAN+rVV10": [382, 405, 540], "PBEsol": [640, 1060, 1600], "LDA": [173, 194, 207]}, "optical_permittivity_along_a_b_c": {"PBEsol on the r²SCAN+rVV10 structure": [6.29, 6.29, 6.28], "PBEsol": [6.28, 6.28, 6.28], "LDA": [6.3, 6.3, 6.3]}, "normal to the film": {"static_permittivity's_numerical_range": {"r²SCAN+rVV10": [431, 630], "PBEsol": [880, 3190], "LDA": [186, 214]}, "permittivity_between_fields_of_±1_MV_per_cm": {"r²SCAN+rVV10": 189, "PBEsol": 206, "LDA": 145}, "polarisation_gained_in_each_field_uC_per_cm2": {"r²SCAN+rVV10": [16.65, 16.65], "PBEsol": [18.14, 18.14], "LDA": [12.73, 12.73]}, "energy_stored_in_each_field_J_per_cm3": {"r²SCAN+rVV10": [5.77, 5.77], "PBEsol": [5.44, 5.44], "LDA": [5.48, 5.48]}}, "soft_mode_along_a_b_c_per_cm": {"r²SCAN+rVV10": [67, 70, 67], "PBEsol": [38, 40, 38], "LDA": [106, 95, 106]}, "its_share_of_the_ions'_permittivity": {"r²SCAN+rVV10": [0.27, 0.75, 0.8], "PBEsol": [0.49, 0.9, 0.86], "LDA": [0.26, 0.54, 0.7]}, "the_cell's_lowest_and_highest_optical_vibration_per_cm": {"PBEsol": [38, 796]}, "gap_eV": {"r²SCAN+rVV10": 2.84, "PBEsol": 2.42, "LDA": 2.42, "HSE06": 3.97, "dielectric-dependent hybrid": 3.87}, "dielectric-dependent_hybrid's_share_of_exact_exchange": 0.159, "space_group": {"r²SCAN+rVV10": "Pnma", "PBEsol": "Pnma", "LDA": "Pnma"}, "a_b_c_A": {"r²SCAN+rVV10": [3.809, 3.809, 3.811], "PBEsol": [3.804, 3.804, 3.807], "LDA": [3.767, 3.767, 3.771]}, "angles_deg": {"r²SCAN+rVV10": [90.0, 90.9, 90.0], "PBEsol": [90.0, 91.1, 90.0], "LDA": [90.0, 91.2, 90.0]}, "volume_per_formula_unit_A3": {"r²SCAN+rVV10": 55.28, "PBEsol": 55.07, "LDA": 53.49}, "mean_polar_shift_of_Ti_along_a_b_c_A": {"r²SCAN+rVV10": [0.0, 0.0, 0.0], "PBEsol": [0.0, 0.0, 0.0], "LDA": [0.0, 0.0, 0.0]}, "mean_angle_at_the_anions_that_join_octahedra_deg": {"r²SCAN+rVV10": 154.3, "PBEsol": 153.8, "LDA": 153.0}, "as_a_film": {"normal_along_a_b_c": [0.01, 0.0, 1.0], "mean_stress_in_the_plane_GPa": {"r²SCAN+rVV10": 0.2, "PBEsol": 0.2, "LDA": 0.3}, "energy_over_the_stress-free_cell_meV_per_formula_unit": {"r²SCAN+rVV10": 0.0, "PBEsol": 0.0, "LDA": 0.2}}, "what_explains_them_in_r²SCAN+rVV10": {"by_element": {"Ca": {"mean_bond_A": 2.463, "shortest_bond_A": 2.33, "coordination": 7.7, "largest_shift_A": 0.23, "mean_PBEsol_born_charge_along_a_b_c_e": [2.45, 2.42, 2.45]}, "Ti": {"mean_bond_A": 1.954, "shortest_bond_A": 1.951, "coordination": 6.0, "largest_shift_A": 0.0, "mean_PBEsol_born_charge_along_a_b_c_e": [6.98, 7.01, 6.97]}, "O": {"largest_shift_A": 0.44, "mean_PBEsol_born_charge_along_a_b_c_e": [-3.14, -3.14, -3.14]}}, "framework's_bonds": {"ideal": 24, "lost": 0, "new": 0}, "valence_edge": {"over_the_mean_potential_at_the_oxygen_cores_eV": 121.86, "elements'_shares": {"O": 0.96}}, "conduction_edge": {"over_the_mean_potential_at_the_oxygen_cores_eV": 124.69, "elements'_shares": {"Ti": 0.95}}}, "changes": {"from": "perovskite CaTiO₃, stress-free", "1000 over the mean static permittivity": {"r²SCAN+rVV10": 0.3, "PBEsol": 0.7, "LDA": 0.0, "methods_agree_on_the_sign": "too close to tell", "note": "In PBEsol this change is only an estimate, since a direction in the cell that it's compared with is too flat to resolve. With a force constant of 0.02 eV/Å² there, 1000 over that cell's permittivity is 0.2, but it could be from 0 to 0.9."}, "the gap, in eV": {"r²SCAN+rVV10": 0.0, "PBEsol": -0.01, "LDA": 0.0, "HSE06": 0.0, "dielectric-dependent hybrid": 0.01, "methods_agree_on_the_sign": "too close to tell"}}, "r²SCAN+rVV10_structure": {"cell_A": [[3.746, 0.0, 3.811], [-3.871, 0.0, 3.811], [0.0, -7.617, 0.0]], "fractional_positions": {"Ca": "0.0086 0.0421 0.5000; 0.9914 0.9579 0.0000; 0.4913 0.5420 0.5000; 0.5087 0.4580 0.0000", "Ti": "0.0000 0.5000 0.7500; 0.0000 0.5000 0.2500; 0.5000 0.0000 0.7500; 0.5000 0.0000 0.2500", "O": "0.9230 0.4813 0.5000; 0.0770 0.5187 0.0000; 0.2915 0.2909 0.7096; 0.5770 0.9810 0.5000; 0.2915 0.2909 0.2904; 0.4230 0.0190 0.0000; 0.2085 0.7909 0.7097; 0.2085 0.7909 0.2903; 0.7915 0.2091 0.7903; 0.7085 0.7091 0.7904; 0.7915 0.2091 0.2097; 0.7085 0.7091 0.2096"}}, "notes_on_the_results": {"doubts": ["In PBEsol a vibration that carries a dipole is so soft that the static permittivity normal to the film is uncertain by more than 20%.", "The functionals differ more than twofold on the static permittivity normal to the film."]}, "run_times": ["a search with the learned potential PET-MAD, 2 runs (20 atoms): 87 to 93 s each on 16 vCPUs (AMD EPYC).", "PBEsol relaxation in VASP, 5 runs (20 atoms): 103 to 233 s each on 16 vCPUs (AMD EPYC, Intel Xeon).", "PBEsol forces on displaced atoms in VASP, 5 runs (20 atoms): 582 to 790 s each on 16 vCPUs (AMD EPYC).", "r²SCAN+rVV10 relaxation in VASP, 2 runs (20 atoms): 504 to 630 s each on 16 vCPUs (AMD EPYC, Intel Xeon).", "PBEsol permittivity and Born charges by perturbation theory in VASP, 3 runs (20 atoms): 619 to 909 s each on 16 vCPUs (AMD EPYC, Intel Xeon).", "r²SCAN+rVV10 forces on displaced atoms in VASP, 6 runs (20 atoms): 498 to 1,066 s each on 16 vCPUs (AMD EPYC, Intel Xeon).", "r²SCAN+rVV10 relaxation under constant forces in VASP, 2 runs (20 atoms): 427 to 1,280 s each on 16 vCPUs (AMD EPYC).", "r²SCAN+rVV10 levels on a fine mesh in VASP (20 atoms): 398 s on 16 vCPUs (AMD EPYC).", "PBEsol relaxation under constant forces in VASP (20 atoms): 361 s on 16 vCPUs (AMD EPYC).", "PBEsol levels on a fine mesh in VASP, 3 runs (20 atoms): 107 to 259 s each on 16 vCPUs (AMD EPYC, Intel Xeon).", "LDA relaxation in VASP, 2 runs (20 atoms): 108 to 141 s each on 16 vCPUs (AMD EPYC, Intel Xeon).", "LDA forces on displaced atoms in VASP, 4 runs (20 atoms): 119 to 623 s each on 16 vCPUs (AMD EPYC, Intel Xeon).", "LDA permittivity and Born charges by perturbation theory in VASP (20 atoms): 498 s on 16 vCPUs (AMD EPYC).", "LDA relaxation under constant forces in VASP (20 atoms): 181 s on 16 vCPUs (Intel Xeon).", "LDA levels on a fine mesh in VASP (20 atoms): 153 s on 16 vCPUs (AMD EPYC).", "HSE06 single point in VASP, 2 runs (20 atoms): 377 to 455 s each on 32 vCPUs (AMD EPYC).", "dielectric-dependent hybrid single point in VASP (20 atoms): 338 s on 32 vCPUs (AMD EPYC)."]}